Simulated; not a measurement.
{"formula": "Sc2RhPt3Si4", "space_group": "P-4m2", "property": "relaxed structure and formation energy", "method": {"name": "r²SCAN", "program": "dft", "known_error": "On alloys and other crystals with few anions or none in our tests, it missed measured formation enthalpies by 0.05 eV per atom and volumes by 1.5% on average. Its competing phases and elements may have used any of our builds. Put on one zero, their energies agreed within 0.13 meV per atom in nine of ten, but about one magnetic run in fifty ended in another state."}, "notes": ["A learned potential took the relaxation's first steps, and DFT finished it. No distortion of lower symmetry was looked for, except any that an order of spins or orbitals brings, so the crystal may be unstable against one.", "The values with spin–orbit coupling rest on a further run, with no atom moved. All the others leave it out.", "The hull is built from a list of measured and predicted phases of these elements, in the same method. Most of those were relaxed by a learned potential and then loosely by DFT, which in a few left the potential's cell as it was.", "In our tests the cohesive energies of 22 transition metals missed by 0.4 eV per atom on average, and a compound carries its elements' errors in proportion.", "The states at the Fermi level are averaged over about 0.1 eV.", "A label such as Pt1 counts that element's sites, in the structure's order.", "The formation energy is relative to hcp Sc (ferromagnetic in r²SCAN, unlike the real metal; the moments lower that metal by about 40 meV per Sc atom), fcc Rh, fcc Pt and diamond Si.", "Our list of phases has no other structure of this formula, so none was compared."], "values": {"formation_energy_eV_per_atom": -1.061, "energy_above_hull_meV_per_atom": 34, "cohesive_energy_eV_per_atom": 5.98, "band_gap_eV": 0.0, "states_at_fermi_level_per_eV_per_atom": 0.39, "unenhanced_sommerfeld_coefficient_mJ_per_K2_per_mol_of_atoms": 0.93, "density_g_per_cm3": 9.25, "volume_Å3_per_atom": 15.99, "magnetic_order": "none", "formation_energy_with_spin_orbit_eV_per_atom": -1.058, "band_gap_with_spin_orbit_eV": 0.0, "states_at_fermi_level_with_spin_orbit_per_eV_per_atom": 0.39, "dimensions_of_bonding": 3, "is_polar": false, "nearest_neighbours_Å": {"Pt–Si": 2.34, "Rh–Si": 2.42, "Sc–Si": 2.98}, "neighbours": {"Sc": "8 Si (4 at 2.98 and 4 at 3.33 Å), 6 Pt (4 at 3.07 and 2 at 3.15 Å) and 2 Rh at 3.15 Å", "Rh": "4 Si at 2.42 Å, 4 Pt at 2.79 Å and 4 Sc at 3.15 Å [distorted cuboctahedron]", "Pt1": "4 Si at 2.42 Å, 4 Rh at 2.79 Å and 4 Sc at 3.15 Å [distorted cuboctahedron]", "Pt2": "5 Si (1 at 2.34 and 4 at 2.42 Å) and 4 Sc at 3.07 Å", "Si1 and Si2": "4 Pt at 2.42 Å, 4 Si at 2.79 Å and 4 Sc at 3.33 Å [distorted cuboctahedron]", "Si3": "3 Pt (1 at 2.34 and 2 at 2.42 Å), 2 Rh at 2.42 Å and 4 Sc at 2.98 Å"}, "shortest_distances_of_other_pairs_Å": {"Sc–Sc": 3.94, "Rh–Rh": 3.94, "Pt–Pt": 3.94}, "lowest_mixture_of_other_formulas": [{"formula": "ScPtSi", "space_group": "Pnma", "share_of_atoms": 0.6, "formation_energy_eV_per_atom": -1.272, "structure_is_from": "the Materials Project"}, {"formula": "RhPtSi2", "space_group": "P2_1/m", "share_of_atoms": 0.4, "formation_energy_eV_per_atom": -0.831, "structure_is_from": "our own calculations"}], "energy_above_that_mixture_meV_per_atom": 34}, "structure": {"cell": {"a": 3.94, "c": 10.295}, "sites": [["Sc", "2g", 0, 0.5, 0.2392], ["Rh", "1a", 0, 0, 0], ["Pt", "1b", 0.5, 0.5, 0], ["Pt", "2g", 0, 0.5, 0.6359], ["Si", "1c", 0.5, 0.5, 0.5], ["Si", "1d", 0, 0, 0.5], ["Si", "2g", 0, 0.5, 0.8635]], "relaxed_in": "r²SCAN", "before_relaxation": {"source": "a calculated one from the Alexandria database", "space_group": "P-4m2", "cell": {"a": 3.954, "c": 10.409}, "sites": [["Sc", "2g", 0, 0.5, 0.2361], ["Rh", "1a", 0, 0, 0], ["Pt", "1b", 0.5, 0.5, 0], ["Pt", "2g", 0, 0.5, 0.6372], ["Si", "1c", 0.5, 0.5, 0.5], ["Si", "1d", 0, 0, 0.5], ["Si", "2g", 0, 0.5, 0.8632]]}}, "notes_on_the_results": {"notes": ["No lower state came from starting with parallel or opposed spins."]}, "run_times": {"relaxation_and_ground_state": ["The learned potential PET-MAD, first guess at the structure, which DFT may not use (10 atoms): 18 s on 4 vCPUs (AMD EPYC).", "r²SCAN single point, 11 runs: from 6 s (10 atoms, 200 k-points, light settings) to 42 s (20 atoms, 98 k-points, spin-polarised, light settings) on 4 vCPUs (AMD EPYC), summing to 3.3 min.", "r²SCAN single point, 2 runs (20 atoms, spin-polarised, light settings): 18 s (100 k-points) and 26 s (128 k-points) on 16 vCPUs (AMD EPYC).", "r²SCAN relaxation (10 atoms, 256 k-points, 6 steps): 13 s on 16 vCPUs (AMD EPYC).", "r²SCAN single point with band energies (10 atoms, 294 k-points, bands at 149 k-points): 11 s on 16 vCPUs (AMD EPYC).", "r²SCAN single point with density of states (10 atoms, 128 k-points, 1,024-point k-mesh for the density of states): 24 s on 4 vCPUs (AMD EPYC).", "r²SCAN+SOC single point with density of states (10 atoms, 128 k-points, 1,024-point k-mesh for the density of states): 25 s on 16 vCPUs (AMD EPYC).", "Together these used 41 vCPU-minutes."]}}